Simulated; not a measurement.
{"formula": "Mg6GaO8", "space_group": "Fm-3m", "property": "vacancy", "of": {"defect": "Ga vacancy", "charge": 0}, "method": {"name": "r²SCAN supercell, relaxed in a fixed cell", "program": "dft", "known_error": "In 25 pure metals the vacancy's energy was 0.3 eV from the measured one on average and up to 1.1 eV off; no alloy or metallic compound was checked, and of magnetic compounds only two oxides, whose O vacancies were 0.3 and 0.9 eV too high."}, "notes": ["It is in a ferromagnetic supercell of 90 atoms that repeats every 10.3 Å.", "In the compound the chemical potential of Ga is at most its element's, and wherever it is lower, the vacancy costs less by as much.", "The remaining notes are on the crystal's structure and ground state.", "r²SCAN can give a metal moments that are too large, or that the real one lacks, and can choose the wrong order."], "caution": "The crystal's structure or ground state is in some doubt; see the notes after the results.", "values": {"formation_energy_with_its_atom_put_in_its_element_eV": 7.93, "the_same_with_no_atom_moved_eV": 8.06, "element_as": "α-Ga (space group Cmce)", "change_of_net_moment_muB": 3.0}, "structure": {"cell": {"a": 8.4}, "sites": [["Mg", "24d", 0, 0.25, 0.25], ["Ga", "4a", 0, 0, 0], ["O", "8c", 0.25, 0.25, 0.25], ["O", "24e", 0.2342, 0, 0]], "relaxed_in": "r²SCAN", "starting_structure": "a calculated one from the Alexandria database"}, "ground_state": {"method": "r²SCAN", "program": "dft", "energy_above_hull_meV_per_atom": 106, "magnetic_order": "ferromagnetic", "kind_of_order_is_decided_in_this_method": false}, "notes_on_the_results": {"notes": ["Relaxing moves the nearest atoms: 6 O by 0.07 Å outwards.", "A learned potential (PET-OMat) gave DFT its first guess. It also pushed the atoms around this vacancy to look for other minima, and the lowest that it reached in that way led DFT to a higher form. Also relaxed: the same site from a pushed guess, 0.41 eV higher (its largest move is O's 1.34 Å and its shortest new contact is O–O at 1.44 Å). That comparison is only on the relaxation's coarser k-points.", "The remaining notes are on the crystal's structure and ground state.", "The ground state's Fermi level lies about 0.3 eV below a gap of about 5.1 eV, with 1 hole between them for every 15 atoms. The crystal's carriers and moments are those of holes in its anions' p bands. A functional without exact exchange spreads such holes too far, and so can a hybrid on the same symmetric structure. A real crystal would probably trap them, on single anions or in bonds between two, and not be a magnetic metal."]}, "run_times": {"this_property": ["The learned potential PET-OMat, relaxations of a supercell with a vacancy (89 atoms, 1 defect position): 20 s on 16 vCPUs (AMD EPYC).", "r²SCAN relaxation in a fixed cell, 3 runs (3×3×3 k-mesh, spin-polarised): from 52 s (90 atoms, 4 steps) to 5.8 min (89 atoms, 12 steps) on 16 vCPUs (AMD EPYC), summing to 7.8 min.", "r²SCAN single point, 3 runs (spin-polarised): from 33 s (15 atoms, 1,152 k-points) to 2.9 min (89 atoms, 192 k-points) on 16 vCPUs (AMD EPYC), summing to 4.0 min.", "r²SCAN single point (15 atoms, 162 k-points, spin-polarised): 40 s on 4 vCPUs (Intel Xeon).", "Together these used 3.3 vCPU-hours.", "Its runs, timed or not, include those on the perfect crystal, but not any shared ones behind its element's energy."]}}